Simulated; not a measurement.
{"formula": "CuAlSeS", "space_group": "Cc", "property": "surface energy and band edges", "of": {"face": "(1 1 0)", "terminations": ["Cu, with Se at 0.61 Å and Cu at 1.37 Å beneath it as cut", "Se, with Al at 0.67 Å beneath it as cut"]}, "method": {"name": "r²SCAN on a slab, with HSE06 for the band edges that are marked so", "program": "dft", "known_error": "In our tests on ten faces, ionisation energies were on average 0.4 eV off in HSE06 and 0.8 in r²SCAN, and up to 1.1 and 1.7 too low (MgO), and seven faces' affinities 0.3 and 0.4 eV off on average, and up to 0.9 and 1.2; the surface energy is untested."}, "notes": ["The cut breaks 6.1 Cu–Se (2.44 Å), 3.1 Al–Se (2.39 Å) and 3.1 Cu–S (2.29 Å) bonds per nm², for the two new faces together.", "The slab's two sides differ, so its energy and stress are their means, and any pair of numbers is in the order of the terminations.", "The slab is bare and stoichiometric. A learned potential (PET-OMat) chose its cut and starting positions, from which r²SCAN relaxed it, with its middle held. A reconstruction may have been missed.", "The remaining notes are on the crystal's structure and ground state.", "r²SCAN puts Cu's and Ag's filled d levels too high, so such a compound's gap is typically 0.6 to 1.1 eV too narrow, and can close."], "caution": "Some of these results are doubtful; see the notes after them.", "values": {"mean_surface_energy_J_per_m2": 0.52, "ionisation_energy_eV": [5.21, 5.57], "electron_affinity_eV": [3.33, 3.69], "ionisation_energy_hse06_eV": [5.9, 6.2], "electron_affinity_hse06_eV": [3.22, 3.52], "mean_tensile_surface_stress_averaged_over_directions_N_per_m": 0.2, "outer_atoms_move_out_from_slab_middle_A": [{"Cu": -0.98}, {"Se": 0.02}]}, "structure": {"cell": {"a": 7.699, "b": 7.698, "c": 6.584, "beta": 125.29}, "sites": [["Cu", "4a", 0, 0.1403, 0], ["Al", "4a", 0.0209, 0.3812, 0.5003], ["Se", "4a", 0.1401, 0.1245, 0.7501], ["S", "4a", 0.1361, 0.3801, 0.2506]], "relaxed_in": "r²SCAN", "starting_structure": "a calculated one from the Open Quantum Materials Database", "slab": {"atoms": 40, "thickness_A": 24.3, "surface_cell": {"a": 5.44, "b": 6.58, "gamma": 114.1}}}, "ground_state": {"method": "r²SCAN", "program": "dft", "energy_above_hull_meV_per_atom": 5, "magnetic_order": "none"}, "notes_on_the_results": {"notes": ["Relaxing moves Cu atoms by up to 1.1 Å, so the values are of a face that has rearranged, and may no longer end as it was cut.", "Another cut of this face gives 0.56 J/m², as the mean of its two sides."]}, "run_times": {"this_property": ["The learned potential PET-OMat, first guess at the structure, which DFT may not use (8 atoms): 7 s on 4 vCPUs (Intel Xeon).", "The learned potential PET-OMat, screening and relaxations of candidate slabs, 3 runs (at most 128 atoms): from 40 s (1 face) to 2.5 min (14 faces) on 16 vCPUs, summing to 4.0 min.", "r²SCAN single point, 14 runs (16 k-points, cell with vacuum): from 9 s (24 atoms) to 41 s (40 atoms) on 16 vCPUs, summing to 4.9 min.", "r²SCAN single point, 11 runs: from 11 s (24 atoms, 6 k-points, cell with vacuum) to 1.7 min (24 atoms, 16 k-points, cell with vacuum) on 4 vCPUs, summing to 5.3 min.", "r²SCAN relaxation in a fixed cell, 12 runs (9 k-points, cell with vacuum): from 11 s (24 atoms, 5 steps) to 47 s (40 atoms, 4 steps) on 16 vCPUs, summing to 4.0 min.", "r²SCAN single point with band energies, 6 runs (40 atoms, 16 k-points, cell with vacuum): from 32 s to 68 s (both of those: bands at 20 k-points) on 16 vCPUs, summing to 4.7 min.", "r²SCAN single point with band energies, 2 runs (8 atoms, bands at 1 k-point): 5 s (60 k-points) and 10 s (48 k-points) on 4 vCPUs.", "HSE06 single point with band energies (8 atoms, 60 k-points, bands at 1 k-point): 24 s on 16 vCPUs (AMD EPYC).", "HSE06 single point, 6 runs (24 atoms, cell with vacuum): from 18 s (4 k-points) to 61 s (6 k-points) on 16 vCPUs, summing to 3.6 min.", "Together these used 6.2 vCPU-hours.", "These runs were for 6 cuts of its faces together."]}}